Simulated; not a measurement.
{"material": "Ta₂Ni on β-Ga₂O₃(100)", "family": "contacts to zinc oxide and gallium oxide", "design": {"semiconductor": "beta-Ga2O3", "face": "(100)", "contact": "Ta2Ni"}, "name": "Ta₂Ni on β-Ga₂O₃(100)", "semiconductor": "beta-Ga2O3", "semiconductor_face": "(100)", "contact": "Ta2Ni", "contact_structure": "relaxed from COD 1524530", "contact_space_group": "I4/mcm", "spin": "none, so any magnetic order is left out", "terminating_element": null, "segregated_element": null, "method": "Periodic cells of alternating semiconductor and contact, each with two interfaces and its own orientation of the contact, which takes the strain. The learned potential PET-MAD chose each cell's endings and arrangement. The DFT code then relaxed all but the semiconductor's middle in r²SCAN (PAW, 480 eV). A barrier joins r²SCAN's Fermi level to the bulk's HSE06 band edges through the electrostatic potential in that middle. It and the interface energy are means of the cell's two interfaces. The interface energy is against the bulk semiconductor and the strained contact, whose strain energy is the learned potential's, at the chemical potentials given, which are in the middle of any range that is left free, and against the pure element for any added atoms. That with no reservoir has each cell at the potentials that favour it least, of those that the two crystals allow. A relaxation has settled once its forces are under 0.12 eV/Å and the next step promises under 0.03 eV, or once they are under 0.35 eV/Å and two steps have gained under 0.03 eV.", "check_against_measurements": {"summary": "This method failed its comparison with measurements on such contacts. Against published electron barriers of 28 contacts on ZnO and β-Ga₂O₃, it was 0.57 eV off (root mean square), and 0.28 eV too low on average. The difference between two contacts was 0.75 eV off, which is worse than the 0.25 eV of predicting none, as it makes barriers vary with the metal far more than measured ones do. Compounds and interface energies are unchecked. That comparison came before the search was made to favour stoichiometric faces, and a rerun of most of its cases was still worse than predicting none. The calculated gaps of ZnO and β-Ga₂O₃ are only 2.50 and 4.19 eV, against a measured 3.35 (as quoted in Allen's thesis, University of Canterbury, 2008) and 4.88 (as quoted by Mock et al., Physical Review B 96, 245205, 2017), so hole barriers are probably too low. So these values are this method's, and aren't known to be a real contact's.", "properties": {}}, "notes": ["every interface is clean and at 0 K; the search lets the outer 3 to 4 Å of each crystal mix, which for a reactive metal can take up most or all of the contact, as that may be only 11 Å thick", "the search is short and can miss the lowest arrangement, and the barriers have no image lowering or band bending", "the k-mesh is shifted to leave out the zone's centre, so states at a band's very edge aren't sampled; a negative barrier means that the Fermi level lies in the band, and its size is rough", "in choosing the cells, any more or less O than a stoichiometric face has was priced at whichever end of the semiconductor's range of chemical potentials favours it least"], "caution": "Some of these results are doubtful; see the notes after them.", "electron_barrier_eV": 0.42, "hole_barrier_eV": 3.77, "hse06_band_gap_eV": 4.19, "interface_energy_J_per_m2": 0.21, "interface_energy_with_no_reservoir_J_per_m2": 1.14, "values_are": "means over the cells", "cells_without_a_result": 0, "barrier_standard_error_eV": 0.16, "barrier_standard_error_is": "from the 0.27 eV by which such a contact's cells usually scatter", "chemical_potentials_against_the_elements_eV": {"Ga": -2.61, "O": -1.74, "Ta": -0.19, "Ni": -0.38}, "cells": [{"contact_face": "(101)", "contact_strains_percent": [-1.5, -1.8], "area_angstrom2": 70.6, "formula": "Ga70Ni24O108Ta50", "electron_barrier_eV": 0.45, "hole_barrier_eV": 3.74, "interface_energy_J_per_m2": 0.63, "k_mesh": [4, 2, 1], "largest_force_eV_per_angstrom": 0.061, "relaxation_settled": true, "thickest_mixed_layer_angstrom": 0.5, "contact_atoms": 74, "contact_atoms_over_3.6_angstrom_from_the_semiconductors": 50, "structure_from_the_learned_potential": {"lattice_angstrom": [[-6.077, 0.0, 0.0], [-3.038, -11.616, 0.0], [0.563, 5.668, 43.208]], "species": ["Ta", "Ta", "Ta", "Ni", "Ni", "Ni", "Ta", "Ta", "Ta", "Ni", "Ni", "Ta", "Ta", "Ta", "Ta", "Ni", "Ta", "Ta", "Ga", "Ga", "Ta", "O", "Ga", "O", "O", "O", "O", "O", "Ga", "O", "O", "O", "O", "O", "O", "Ga", "O", "Ga", "O", "Ga", "Ga", "Ga", "Ga", "Ga", "Ga", "O", "O", "O", "O", "O", "O", "O", "O", "Ga", "Ga", "Ga", "Ga", "Ga", "Ga", "O", "Ga", "Ga", "O", "O", "O", "O", "O", "O", "O", "O", "O", "O", "O", "O", "O", "O", "O", "Ga", "Ga", "Ga", "Ga", "Ga", "Ga", "Ga", "Ga", "O", "O", "O", "O", "O", "O", "O", "O", "Ga", "Ga", "Ga", "Ga", "Ga", "Ga", "Ga", "Ga", "O", "O", "O", "O", "O", "O", "O", "O", "O", "O", "O", "O", "O", "O", "O", "O", "Ga", "Ga", "Ga", "Ga", "Ga", "Ga", "Ga", "Ga", "O", "O", "O", "O", "O", "O", "O", "O", "Ga", "Ga", "Ga", "Ga", "Ga", "Ga", "Ga", "Ga", "O", "O", "O", "O", "O", "O", "O", "O", "O", "O", "O", "O", "O", "O", "O", "O", "Ga", "Ga", "Ga", "Ga", "Ga", "Ga", "Ga", "Ga", "O", "O", "O", "O", "O", "O", "O", "O", "Ga", "Ga", "Ga", "Ga", "Ga", "O", "Ga", "Ga", "Ga", "O", "O", "O", "O", "O", "O", "O", "Ga", "O", "O", "O", "O", "Ta", "O", "Ga", "O", "Ta", "Ta", "Ta", "Ni", "Ni", "Ni", "Ta", "Ta", "Ta", "Ta", "Ta", "Ta", "Ni", "Ni", "Ni", "Ta", "Ta", "Ta", "Ta", "Ta", "Ta", "Ni", "Ni", "Ni", "Ta", "Ta", "Ta", "Ta", "Ta", "Ta", "Ni", "Ni", "Ni", "Ta", "Ta", "Ta", "Ta", "Ta", "Ta", "Ni", "Ni", "Ni", "Ta", "Ta", "Ta", "Ta", "Ta", "Ta", "Ni", "Ni", "Ni", "Ta", "Ta", "Ta"], "cartesian_positions_angstrom": [[-1.211, -4.54, -17.436], [-4.253, -8.427, -17.341], [-4.264, -0.663, -17.194], [-5.182, -6.041, -17.005], [-2.173, -2.161, -16.898], [-8.215, -9.935, -16.834], [-4.264, -11.423, -16.61], [-4.344, -3.578, -16.526], [-7.395, -7.538, -16.453], [-2.132, -3.821, -15.244], [-5.214, -7.596, -15.187], [-6.16, -9.881, -15.084], [-6.284, -2.164, -15.034], [-3.231, -6.005, -15.011], [-6.13, -5.305, -14.908], [-8.172, -11.476, -14.83], [-3.265, -9.095, -14.71], [-3.116, -1.488, -14.569], [-4.29, -11.487, -13.887], [-4.5, -3.929, -13.246], [-7.333, -7.405, -13.283], [-2.853, -6.153, -13.14], [-1.568, -4.031, -13.002], [-6.373, -5.708, -12.934], [-6.088, -2.799, -12.934], [-6.282, -9.077, -12.921], [-2.792, -8.784, -12.832], [-3.114, -2.65, -12.831], [-7.603, -10.601, -12.776], [-1.597, -4.132, -11.112], [-7.525, -7.434, -11.072], [-4.559, -4.151, -11.213], [-7.596, -10.148, -10.953], [-4.572, -7.423, -11.0], [-4.522, -10.018, -10.972], [-6.074, -2.694, -10.865], [-4.581, -1.494, -10.873], [-3.105, -8.665, -10.851], [-1.52, -1.521, -10.885], [-5.974, -8.756, -10.829], [-3.068, -2.677, -10.804], [-4.559, -5.761, -10.187], [-1.51, -5.773, -10.111], [-4.549, -11.546, -9.968], [-7.604, -11.625, -9.804], [-3.046, -5.739, -9.128], [-6.062, -5.71, -9.118], [-3.01, -8.723, -8.939], [-6.042, -11.551, -8.915], [-6.084, -2.927, -8.951], [-6.079, -8.749, -8.923], [-3.074, -11.537, -8.898], [-3.056, -2.925, -8.922], [-4.542, -8.7, -7.878], [-1.523, -2.877, -7.877], [-4.577, -2.888, -7.865], [-7.587, -8.698, -7.852], [-3.038, -5.854, -7.096], [-6.071, -5.853, -7.093], [-4.553, -7.06, -7.079], [-3.029, -0.073, -6.989], [-0.014, -0.072, -6.982], [-7.59, -7.049, -7.078], [-4.562, -1.274, -7.012], [-1.521, -1.297, -6.961], [-1.52, -4.469, -6.931], [-4.561, -4.473, -6.921], [-7.593, -10.274, -6.879], [-4.554, -10.264, -6.874], [-3.037, -11.463, -5.049], [-6.077, -11.464, -5.053], [-6.076, -5.66, -5.09], [-3.037, -5.661, -5.092], [-3.038, -8.846, -4.931], [-6.076, -8.846, -4.931], [-6.076, -3.038, -4.931], [-3.038, -3.038, -4.931], [-7.596, -10.055, -4.864], [-4.557, -10.055, -4.864], [-4.557, -4.247, -4.864], [-1.519, -4.247, -4.864], [-6.076, -1.428, -4.054], [-3.038, -1.428, -4.054], [-6.076, -7.236, -4.054], [-3.038, -7.236, -4.054], [-4.557, -1.385, -3.02], [-1.519, -1.385, -3.02], [-4.557, -7.193, -3.02], [-7.596, -7.193, -3.02], [-7.596, -10.19, -2.931], [-4.557, -10.19, -2.931], [-4.557, -4.382, -2.931], [-1.519, -4.382, -2.931], [-6.076, -10.147, -1.897], [-3.038, -10.147, -1.897], [-3.038, -4.339, -1.897], [-6.076, -4.339, -1.897], [-4.557, -1.52, -1.087], [-1.519, -1.52, -1.087], [-4.557, -7.328, -1.087], [-7.596, -7.328, -1.087], [-3.038, -2.729, -1.02], [-6.076, -2.729, -1.02], [-3.038, -8.537, -1.02], [-6.076, -8.537, -1.02], [-3.038, -0.118, -0.913], [-6.076, -0.118, -0.913], [-3.038, -5.926, -0.913], [-6.076, -5.926, -0.913], [-4.557, -1.303, 0.913], [-1.519, -1.303, 0.913], [-4.557, -7.111, 0.913], [-7.596, -7.111, 0.913], [-7.596, -10.308, 1.02], [-4.557, -10.308, 1.02], [-4.557, -4.5, 1.02], [-1.519, -4.5, 1.02], [-6.076, -11.517, 1.087], [-3.038, -11.517, 1.087], [-3.038, -5.709, 1.087], [-6.076, -5.709, 1.087], [-4.557, -2.89, 1.897], [-1.519, -2.89, 1.897], [-4.557, -8.698, 1.897], [-7.596, -8.698, 1.897], [-3.038, -2.847, 2.931], [-6.076, -2.847, 2.931], [-3.038, -8.655, 2.931], [-6.076, -8.655, 2.931], [-3.038, -0.036, 3.02], [-6.076, -0.036, 3.02], [-3.038, -5.844, 3.02], [-6.076, -5.844, 3.02], [-4.557, -11.61, 4.054], [-7.596, -11.61, 4.054], [-1.519, -5.802, 4.054], [-4.557, -5.802, 4.054], [-3.038, -2.982, 4.864], [-6.076, -2.982, 4.864], [-3.038, -8.79, 4.864], [-6.076, -8.79, 4.864], [-1.519, -4.192, 4.931], [-4.557, -4.192, 4.931], [-7.596, -10.0, 4.931], [-4.557, -10.0, 4.931], [-1.522, -1.573, 5.08], [-4.565, -1.57, 5.084], [-7.588, -7.382, 5.05], [-4.556, -7.379, 5.048], [-3.043, -8.564, 6.864], [-6.063, -8.56, 6.883], [-6.084, -2.768, 6.922], [-3.039, -2.777, 6.922], [-3.018, -5.921, 6.956], [-3.047, -0.163, 7.017], [-6.061, -5.964, 7.026], [-6.106, -0.166, 7.07], [-7.598, -7.153, 6.992], [-4.523, -7.146, 6.994], [-4.568, -1.363, 7.069], [-1.544, -1.379, 7.077], [-6.068, -10.154, 7.839], [-3.085, -10.132, 7.858], [-6.068, -4.346, 7.878], [-3.015, -4.352, 7.906], [-7.606, -10.06, 8.851], [-7.618, -7.27, 8.934], [-4.587, -10.064, 8.949], [-4.557, -4.385, 8.95], [-1.488, -4.376, 8.98], [-4.462, -7.273, 8.944], [-4.562, -1.503, 9.034], [-1.578, -1.509, 9.068], [-6.044, -7.221, 9.785], [-6.096, -1.433, 10.005], [-2.994, -7.319, 10.052], [-3.088, -1.454, 10.14], [-7.682, -10.223, 10.724], [-6.156, -11.341, 10.912], [-4.488, -4.456, 10.864], [-1.572, -4.37, 10.916], [-4.561, -10.202, 10.916], [-3.062, -11.463, 10.943], [-3.066, -3.121, 10.993], [-2.976, -8.894, 11.008], [-6.014, -5.794, 11.035], [-3.007, -5.741, 11.062], [-6.054, -3.043, 11.063], [-6.073, -8.593, 11.097], [-5.979, -7.349, 12.537], [-4.528, -1.465, 12.733], [-4.643, -10.137, 12.844], [-1.348, -4.166, 12.926], [-4.816, -4.448, 13.073], [-5.888, -2.772, 13.193], [-1.549, -1.492, 13.572], [-2.635, -6.825, 13.542], [-7.853, -9.354, 13.667], [-3.703, -9.436, 14.222], [-6.639, -5.402, 14.355], [-3.553, -1.396, 14.376], [-4.703, -7.143, 14.561], [-1.734, -3.076, 14.751], [-7.667, -10.84, 14.838], [-3.825, -4.501, 14.88], [-0.666, -0.684, 15.244], [-6.791, -8.449, 15.189], [-5.596, -3.046, 16.293], [-2.635, -6.894, 16.343], [-5.598, -10.836, 16.464], [-1.636, -4.583, 16.562], [-4.658, -8.477, 16.608], [-4.626, -0.705, 16.676], [-5.604, -6.085, 16.95], [-2.565, -2.226, 17.052], [-2.606, -9.957, 17.066], [-0.627, -0.699, 18.291], [-6.73, -8.41, 18.237], [-3.695, -4.572, 18.208], [-4.64, -2.196, 18.582], [-4.65, -9.914, 18.619], [-1.606, -6.043, 18.55], [-6.732, -11.44, 18.987], [-3.7, -7.547, 18.911], [-6.724, -3.696, 18.895], [-2.573, -2.185, 20.166], [-8.658, -9.901, 20.184], [-5.623, -6.036, 20.147], [-4.661, -3.681, 20.502], [-4.652, -11.415, 20.53], [-7.704, -7.529, 20.501], [-5.614, -1.311, 20.867], [-5.627, -9.03, 20.864], [-2.584, -5.17, 20.846], [-6.724, -3.666, 22.098], [-6.73, -11.395, 22.081], [-3.69, -7.518, 22.095], [-4.646, -5.16, 22.438], [-1.61, -1.299, 22.436], [-7.688, -9.012, 22.44], [-3.682, -2.798, 22.778], [-3.682, -10.52, 22.778], [-6.726, -6.644, 22.784], [-2.568, -5.148, 24.045], [-5.632, -1.286, 24.023], [-5.63, -8.991, 24.035], [-4.678, -6.641, 24.378], [-1.61, -2.781, 24.395], [-7.674, -10.496, 24.348], [-5.624, -4.284, 24.719], [-2.573, -0.398, 24.659], [-2.573, -8.101, 24.72]]}, "structure_relaxed_in_r2scan": {"lattice_angstrom": [[-6.077, 0.0, 0.0], [-3.038, -11.616, 0.0], [0.488, 5.638, 43.231]], "species": ["Ta", "Ta", "Ta", "Ni", "Ni", "Ni", "Ta", "Ta", "Ta", "Ni", "Ni", "Ta", "Ta", "Ta", "Ta", "Ni", "Ta", "Ta", "Ga", "Ga", "Ta", "O", "Ga", "O", "O", "O", "O", "O", "Ga", "O", "O", "O", "O", "O", "O", "Ga", "O", "Ga", "O", "Ga", "Ga", "Ga", "Ga", "Ga", "Ga", "O", "O", "O", "O", "O", "O", "O", "O", "Ga", "Ga", "Ga", "Ga", "Ga", "Ga", "O", "Ga", "Ga", "O", "O", "O", "O", "O", "O", "O", "O", "O", "O", "O", "O", "O", "O", "O", "Ga", "Ga", "Ga", "Ga", "Ga", "Ga", "Ga", "Ga", "O", "O", "O", "O", "O", "O", "O", "O", "Ga", "Ga", "Ga", "Ga", "Ga", "Ga", "Ga", "Ga", "O", "O", "O", "O", "O", "O", "O", "O", "O", "O", "O", "O", "O", "O", "O", "O", "Ga", "Ga", "Ga", "Ga", "Ga", "Ga", "Ga", "Ga", "O", "O", "O", "O", "O", "O", "O", "O", "Ga", "Ga", "Ga", "Ga", "Ga", "Ga", "Ga", "Ga", "O", "O", "O", "O", "O", "O", "O", "O", "O", "O", "O", "O", "O", "O", "O", "O", "Ga", "Ga", "Ga", "Ga", "Ga", "Ga", "Ga", "Ga", "O", "O", "O", "O", "O", "O", "O", "O", "Ga", "Ga", "Ga", "Ga", "Ga", "O", "Ga", "Ga", "Ga", "O", "O", "O", "O", "O", "O", "O", "Ga", "O", "O", "O", "O", "Ta", "O", "Ga", "O", "Ta", "Ta", "Ta", "Ni", "Ni", "Ni", "Ta", "Ta", "Ta", "Ta", "Ta", "Ta", "Ni", "Ni", "Ni", "Ta", "Ta", "Ta", "Ta", "Ta", "Ta", "Ni", "Ni", "Ni", "Ta", "Ta", "Ta", "Ta", "Ta", "Ta", "Ni", "Ni", "Ni", "Ta", "Ta", "Ta", "Ta", "Ta", "Ta", "Ni", "Ni", "Ni", "Ta", "Ta", "Ta", "Ta", "Ta", "Ta", "Ni", "Ni", "Ni", "Ta", "Ta", "Ta"], "cartesian_positions_angstrom": [[-1.261, -4.475, -17.388], [-4.292, -8.376, -17.32], [-4.296, -0.585, -17.167], [-5.219, -5.946, -17.019], [-2.202, -2.081, -16.88], [-8.27, -9.851, -16.846], [-4.339, -11.348, -16.576], [-4.4, -3.505, -16.499], [-7.465, -7.466, -16.444], [-2.2, -3.72, -15.216], [-5.285, -7.546, -15.228], [-6.194, -9.804, -15.095], [-6.287, -2.104, -14.994], [-3.27, -5.973, -15.027], [-6.16, -5.26, -14.883], [-8.262, -11.409, -14.868], [-3.285, -9.065, -14.699], [-3.147, -1.373, -14.568], [-4.332, -11.423, -13.809], [-4.384, -3.717, -13.682], [-7.367, -7.396, -13.314], [-2.889, -6.199, -13.152], [-1.58, -3.978, -12.997], [-6.383, -5.744, -12.938], [-6.037, -2.81, -12.953], [-6.278, -9.008, -12.83], [-2.805, -8.775, -12.802], [-3.104, -2.617, -12.783], [-7.585, -10.575, -12.803], [-1.587, -4.155, -11.097], [-7.543, -7.431, -11.032], [-4.567, -4.094, -10.998], [-7.616, -10.156, -10.955], [-4.564, -7.409, -10.908], [-4.522, -10.014, -10.912], [-6.032, -2.75, -10.856], [-4.584, -1.489, -10.829], [-3.101, -8.66, -10.849], [-1.504, -1.574, -10.823], [-5.976, -8.733, -10.844], [-3.097, -2.723, -10.794], [-4.563, -5.731, -10.128], [-1.515, -5.782, -10.107], [-4.547, -11.578, -9.966], [-7.608, -11.615, -9.804], [-3.028, -5.746, -9.07], [-6.088, -5.731, -9.061], [-3.006, -8.722, -8.911], [-6.045, -11.551, -8.893], [-6.087, -2.909, -8.891], [-6.086, -8.75, -8.908], [-3.074, -11.537, -8.868], [-3.046, -2.898, -8.869], [-4.546, -8.698, -7.89], [-1.52, -2.866, -7.851], [-4.573, -2.882, -7.851], [-7.585, -8.692, -7.846], [-3.036, -5.86, -7.093], [-6.075, -5.858, -7.089], [-4.555, -7.07, -7.04], [-3.029, -0.073, -6.986], [-0.013, -0.074, -6.976], [-7.591, -7.064, -7.01], [-4.561, -1.277, -6.951], [-1.522, -1.291, -6.905], [-1.521, -4.467, -6.886], [-4.559, -4.475, -6.888], [-7.592, -10.273, -6.851], [-4.556, -10.26, -6.849], [-3.038, -11.452, -5.017], [-6.078, -11.453, -5.02], [-6.074, -5.653, -5.054], [-3.04, -5.654, -5.056], [-3.038, -8.846, -4.931], [-6.076, -8.846, -4.931], [-6.076, -3.038, -4.931], [-3.038, -3.038, -4.931], [-7.596, -10.055, -4.864], [-4.557, -10.055, -4.864], [-4.557, -4.247, -4.864], [-1.519, -4.247, -4.864], [-6.076, -1.428, -4.054], [-3.038, -1.428, -4.054], [-6.076, -7.236, -4.054], [-3.038, -7.236, -4.054], [-4.557, -1.385, -3.02], [-1.519, -1.385, -3.02], [-4.557, -7.193, -3.02], [-7.596, -7.193, -3.02], [-7.596, -10.19, -2.931], [-4.557, -10.19, -2.931], [-4.557, -4.382, -2.931], [-1.519, -4.382, -2.931], [-6.076, -10.147, -1.897], [-3.038, -10.147, -1.897], [-3.038, -4.339, -1.897], [-6.076, -4.339, -1.897], [-4.557, -1.52, -1.087], [-1.519, -1.52, -1.087], [-4.557, -7.328, -1.087], [-7.596, -7.328, -1.087], [-3.038, -2.729, -1.02], [-6.076, -2.729, -1.02], [-3.038, -8.537, -1.02], [-6.076, -8.537, -1.02], [-3.038, -0.118, -0.913], [-6.076, -0.118, -0.913], [-3.038, -5.926, -0.913], [-6.076, -5.926, -0.913], [-4.557, -1.303, 0.913], [-1.519, -1.303, 0.913], [-4.557, -7.111, 0.913], [-7.596, -7.111, 0.913], [-7.596, -10.308, 1.02], [-4.557, -10.308, 1.02], [-4.557, -4.5, 1.02], [-1.519, -4.5, 1.02], [-6.076, -11.517, 1.087], [-3.038, -11.517, 1.087], [-3.038, -5.709, 1.087], [-6.076, -5.709, 1.087], [-4.557, -2.89, 1.897], [-1.519, -2.89, 1.897], [-4.557, -8.698, 1.897], [-7.596, -8.698, 1.897], [-3.038, -2.847, 2.931], [-6.076, -2.847, 2.931], [-3.038, -8.655, 2.931], [-6.076, -8.655, 2.931], [-3.038, -0.036, 3.02], [-6.076, -0.036, 3.02], [-3.038, -5.844, 3.02], [-6.076, -5.844, 3.02], [-4.557, -11.61, 4.054], [-7.596, -11.61, 4.054], [-1.519, -5.802, 4.054], [-4.557, -5.802, 4.054], [-3.038, -2.982, 4.864], [-6.076, -2.982, 4.864], [-3.038, -8.79, 4.864], [-6.076, -8.79, 4.864], [-1.519, -4.192, 4.931], [-4.557, -4.192, 4.931], [-7.596, -10.0, 4.931], [-4.557, -10.0, 4.931], [-1.518, -1.582, 5.052], [-4.557, -1.58, 5.054], [-7.589, -7.387, 5.024], [-4.551, -7.386, 5.021], [-3.048, -8.561, 6.838], [-6.068, -8.559, 6.848], [-6.075, -2.769, 6.891], [-3.033, -2.779, 6.901], [-3.021, -5.919, 6.933], [-3.042, -0.163, 6.979], [-6.055, -5.951, 6.963], [-6.095, -0.157, 7.006], [-7.594, -7.143, 6.986], [-4.526, -7.144, 6.992], [-4.564, -1.364, 7.068], [-1.531, -1.376, 7.08], [-6.073, -10.156, 7.824], [-3.084, -10.14, 7.846], [-6.05, -4.352, 7.875], [-3.011, -4.354, 7.918], [-7.607, -10.064, 8.816], [-7.614, -7.274, 8.896], [-4.59, -10.063, 8.907], [-4.551, -4.386, 8.943], [-1.472, -4.382, 8.942], [-4.495, -7.283, 8.917], [-4.566, -1.508, 9.003], [-1.544, -1.487, 9.03], [-6.06, -7.22, 9.807], [-6.081, -1.461, 10.035], [-3.006, -7.31, 10.006], [-3.071, -1.451, 10.097], [-7.663, -10.192, 10.707], [-6.149, -11.341, 10.834], [-4.456, -4.429, 10.905], [-1.537, -4.389, 10.911], [-4.547, -10.216, 10.893], [-3.044, -11.446, 10.875], [-3.007, -3.11, 10.904], [-3.002, -8.894, 10.932], [-6.016, -5.799, 11.022], [-2.99, -5.738, 10.982], [-6.076, -3.059, 11.049], [-6.156, -8.611, 11.078], [-6.104, -7.366, 12.585], [-4.626, -1.488, 12.723], [-4.69, -10.146, 12.774], [-1.263, -4.265, 12.894], [-4.557, -4.297, 12.894], [-5.915, -2.866, 13.247], [-1.674, -1.563, 13.611], [-2.841, -6.922, 13.468], [-8.01, -9.484, 13.688], [-3.871, -9.514, 14.256], [-6.992, -5.517, 14.469], [-3.652, -1.413, 14.367], [-4.863, -7.16, 14.596], [-1.876, -3.151, 14.725], [-7.794, -10.912, 14.865], [-3.973, -4.634, 14.783], [-0.78, -0.737, 15.255], [-6.939, -8.504, 15.116], [-5.692, -3.131, 16.204], [-2.753, -6.984, 16.334], [-5.725, -10.879, 16.462], [-1.795, -4.607, 16.612], [-4.789, -8.538, 16.628], [-4.749, -0.77, 16.701], [-5.749, -6.147, 16.95], [-2.696, -2.257, 17.024], [-2.71, -10.006, 17.074], [-0.76, -0.754, 18.287], [-6.86, -8.472, 18.238], [-3.832, -4.637, 18.204], [-4.758, -2.245, 18.582], [-4.77, -9.953, 18.643], [-1.737, -6.083, 18.571], [-6.852, -11.472, 19.008], [-3.831, -7.587, 18.915], [-6.834, -3.734, 18.894], [-2.68, -2.218, 20.175], [-8.766, -9.93, 20.208], [-5.729, -6.07, 20.168], [-4.778, -3.696, 20.512], [-4.769, -11.429, 20.546], [-7.822, -7.542, 20.512], [-5.72, -1.315, 20.886], [-5.733, -9.027, 20.9], [-2.695, -5.174, 20.867], [-6.851, -3.669, 22.108], [-6.847, -11.397, 22.106], [-3.807, -7.51, 22.124], [-4.76, -5.143, 22.462], [-1.723, -1.283, 22.453], [-7.803, -8.991, 22.468], [-3.815, -2.764, 22.801], [-3.816, -10.492, 22.814], [-6.849, -6.615, 22.807], [-2.685, -5.12, 24.073], [-5.754, -1.255, 24.056], [-5.743, -8.963, 24.084], [-4.785, -6.599, 24.407], [-1.731, -2.746, 24.409], [-7.804, -10.454, 24.359], [-5.74, -4.236, 24.755], [-2.693, -0.357, 24.706], [-2.682, -8.061, 24.766]]}}, {"contact_face": "(001)", "contact_strains_percent": [-1.8, -6.1], "area_angstrom2": 35.3, "formula": "Ga34Ni9O55Ta18", "electron_barrier_eV": 0.47, "hole_barrier_eV": 3.71, "interface_energy_J_per_m2": -0.88, "rough_electron_barriers_at_the_semiconductors_upper_and_lower_faces_from_the_field_in_its_middle_eV": [0.36, 0.59], "k_mesh": [6, 4, 1], "largest_force_eV_per_angstrom": 0.241, "relaxation_settled": true, "thickest_mixed_layer_angstrom": 1.2, "contact_atoms": 27, "contact_atoms_over_3.6_angstrom_from_the_semiconductors": 12, "structure_from_the_learned_potential": {"lattice_angstrom": [[0.0, 5.808, 0.0], [-6.077, 0.0, 0.0], [2.155, -1.056, 38.174]], "species": ["Ta", "Ta", "Ta", "Ta", "Ni", "Ni", "Ga", "Ga", "Ta", "Ta", "O", "O", "O", "O", "O", "O", "O", "O", "Ga", "Ga", "Ga", "Ga", "O", "O", "O", "O", "Ga", "Ga", "Ga", "Ga", "O", "O", "O", "O", "O", "O", "O", "O", "Ga", "Ga", "Ga", "Ga", "O", "O", "O", "O", "Ga", "Ga", "Ga", "Ga", "O", "O", "O", "O", "O", "O", "O", "O", "Ga", "Ga", "Ga", "Ga", "O", "O", "O", "O", "Ga", "Ga", "Ga", "Ga", "O", "O", "O", "O", "O", "O", "O", "O", "Ga", "Ga", "Ga", "Ga", "O", "O", "O", "O", "Ga", "Ga", "Ga", "O", "Ga", "O", "O", "O", "O", "Ni", "O", "O", "Ta", "Ta", "Ta", "Ta", "Ni", "Ni", "Ta", "Ta", "Ta", "Ta", "Ni", "Ni", "Ta", "Ta", "Ta", "Ta", "Ni", "Ni"], "cartesian_positions_angstrom": [[-4.774, 0.973, -16.418], [-1.729, 2.1, -16.404], [-0.69, 4.886, -16.354], [-3.734, 3.99, -16.334], [-5.742, 3.045, -14.894], [-2.709, 0.036, -14.9], [-3.529, 2.158, -14.395], [-0.468, 0.889, -14.388], [-1.517, 4.254, -13.291], [-4.577, 4.628, -13.215], [-2.941, 5.662, -12.936], [-5.993, 3.121, -12.86], [-3.109, 3.084, -12.775], [-0.1, 5.705, -12.771], [-1.522, 4.202, -11.086], [-4.556, 4.298, -11.074], [-1.517, 1.622, -10.924], [-4.558, 1.627, -10.899], [-6.073, 2.788, -10.794], [-3.041, 2.786, -10.776], [-1.514, -0.014, -10.068], [-4.558, 0.02, -9.983], [-3.016, 0.01, -9.008], [-0.019, 0.007, -9.003], [-6.075, 2.948, -8.894], [-3.04, 2.947, -8.886], [-1.516, 2.934, -7.835], [-4.56, 2.937, -7.83], [-3.032, 5.744, -7.037], [-0.006, 5.744, -7.035], [-4.557, 4.548, -6.979], [-1.518, 4.535, -6.961], [-4.557, 1.337, -6.904], [-1.518, 1.339, -6.897], [-3.039, 0.157, -5.061], [0.001, 0.157, -5.06], [-3.038, 2.77, -4.931], [0.0, 2.77, -4.931], [-1.519, 1.561, -4.864], [-4.557, 1.561, -4.864], [-3.038, 4.38, -4.054], [0.0, 4.38, -4.054], [-1.519, 4.423, -3.02], [-4.557, 4.423, -3.02], [-1.519, 1.426, -2.931], [-4.557, 1.426, -2.931], [0.0, 1.469, -1.897], [-3.038, 1.469, -1.897], [-1.519, 4.288, -1.087], [-4.557, 4.288, -1.087], [0.0, 3.079, -1.02], [-3.038, 3.079, -1.02], [0.0, 5.69, -0.913], [-3.038, 5.69, -0.913], [-1.519, 4.504, 0.913], [-4.557, 4.504, 0.913], [-1.519, 1.308, 1.02], [-4.557, 1.308, 1.02], [0.0, 0.099, 1.087], [-3.038, 0.099, 1.087], [-1.519, 2.918, 1.897], [-4.557, 2.918, 1.897], [0.0, 2.961, 2.931], [-3.038, 2.961, 2.931], [0.0, 5.772, 3.02], [-3.038, 5.772, 3.02], [-4.557, 0.006, 4.054], [-1.519, 0.006, 4.054], [0.0, 2.826, 4.864], [-3.038, 2.826, 4.864], [-4.557, 1.616, 4.931], [-1.519, 1.616, 4.931], [-4.555, 4.229, 5.055], [-1.521, 4.231, 5.064], [-6.064, 3.049, 6.894], [-3.047, 3.046, 6.896], [-6.067, 5.647, 6.972], [-3.047, 5.65, 6.983], [-1.522, 4.454, 7.035], [-4.557, 4.441, 7.041], [-6.045, 1.45, 7.82], [-3.047, 1.454, 7.839], [-1.499, 1.453, 8.843], [-4.556, 1.456, 8.923], [-1.535, 4.35, 8.986], [-4.566, 4.373, 9.036], [-0.028, 4.313, 10.012], [-3.034, 4.429, 10.054], [-1.526, 1.494, 10.719], [-6.065, 2.684, 10.922], [-4.463, 1.57, 10.855], [-2.958, 2.805, 10.956], [-3.025, 0.236, 10.978], [-0.195, 5.812, 11.161], [-4.659, 1.501, 12.85], [-0.632, 5.16, 12.904], [-4.086, 4.192, 13.233], [-1.265, 2.43, 13.291], [-5.502, 2.986, 13.986], [-4.488, 0.135, 14.212], [-2.446, 3.802, 14.269], [-1.557, 0.917, 14.524], [-0.434, 4.76, 15.462], [-3.579, 2.001, 15.613], [-5.635, 1.016, 16.765], [-1.515, 2.852, 16.891], [-2.628, -0.092, 16.847], [-4.581, 3.896, 16.849], [-0.539, 4.854, 18.065], [-3.594, 1.921, 18.09], [-2.606, 3.913, 19.324], [-4.569, -0.049, 19.322], [-5.654, 2.855, 19.321], [-1.522, 1.006, 19.335], [-3.58, 1.92, 20.625], [-0.539, 4.844, 20.632]]}, "structure_relaxed_in_r2scan": {"lattice_angstrom": [[0.0, 5.808, 0.0], [-6.077, 0.0, 0.0], [2.165, -1.077, 38.26]], "species": ["Ta", "Ta", "Ta", "Ta", "Ni", "Ni", "Ga", "Ga", "Ta", "Ta", "O", "O", "O", "O", "O", "O", "O", "O", "Ga", "Ga", "Ga", "Ga", "O", "O", "O", "O", "Ga", "Ga", "Ga", "Ga", "O", "O", "O", "O", "O", "O", "O", "O", "Ga", "Ga", "Ga", "Ga", "O", "O", "O", "O", "Ga", "Ga", "Ga", "Ga", "O", "O", "O", "O", "O", "O", "O", "O", "Ga", "Ga", "Ga", "Ga", "O", "O", "O", "O", "Ga", "Ga", "Ga", "Ga", "O", "O", "O", "O", "O", "O", "O", "O", "Ga", "Ga", "Ga", "Ga", "O", "O", "O", "O", "Ga", "Ga", "Ga", "O", "Ga", "O", "O", "O", "O", "Ni", "O", "O", "Ta", "Ta", "Ta", "Ta", "Ni", "Ni", "Ta", "Ta", "Ta", "Ta", "Ni", "Ni", "Ta", "Ta", "Ta", "Ta", "Ni", "Ni"], "cartesian_positions_angstrom": [[-4.755, 1.06, -16.484], [-1.672, 2.173, -16.42], [-0.621, 4.98, -16.387], [-3.639, 4.063, -16.387], [-5.644, 3.193, -15.127], [-2.618, 0.105, -14.943], [-3.524, 2.19, -14.428], [-0.386, 1.042, -14.349], [-1.493, 4.21, -13.376], [-4.583, 4.589, -13.237], [-2.921, 5.611, -13.024], [-6.011, 3.132, -12.701], [-3.092, 3.062, -12.789], [-0.088, 5.706, -12.842], [-1.552, 4.215, -11.036], [-4.517, 4.312, -11.047], [-1.535, 1.624, -10.866], [-4.546, 1.646, -10.848], [-6.086, 2.812, -10.803], [-3.036, 2.832, -10.776], [-1.524, -0.012, -10.044], [-4.552, 0.034, -9.977], [-3.023, 0.015, -8.959], [-0.014, 0.003, -8.974], [-6.076, 2.94, -8.874], [-3.042, 2.943, -8.857], [-1.517, 2.932, -7.834], [-4.562, 2.936, -7.828], [-3.034, 5.738, -7.03], [-0.006, 5.737, -7.033], [-4.56, 4.538, -6.938], [-1.519, 4.528, -6.93], [-4.566, 1.336, -6.875], [-1.514, 1.338, -6.869], [-3.038, 0.166, -5.03], [0.002, 0.167, -5.029], [-3.038, 2.77, -4.931], [0.0, 2.77, -4.931], [-1.519, 1.561, -4.864], [-4.557, 1.561, -4.864], [-3.038, 4.38, -4.054], [0.0, 4.38, -4.054], [-1.519, 4.423, -3.02], [-4.557, 4.423, -3.02], [-1.519, 1.426, -2.931], [-4.557, 1.426, -2.931], [0.0, 1.469, -1.897], [-3.038, 1.469, -1.897], [-1.519, 4.288, -1.087], [-4.557, 4.288, -1.087], [0.0, 3.079, -1.02], [-3.038, 3.079, -1.02], [0.0, 5.69, -0.913], [-3.038, 5.69, -0.913], [-1.519, 4.504, 0.913], [-4.557, 4.504, 0.913], [-1.519, 1.308, 1.02], [-4.557, 1.308, 1.02], [0.0, 0.099, 1.087], [-3.038, 0.099, 1.087], [-1.519, 2.918, 1.897], [-4.557, 2.918, 1.897], [0.0, 2.961, 2.931], [-3.038, 2.961, 2.931], [0.0, 5.772, 3.02], [-3.038, 5.772, 3.02], [-4.557, 0.006, 4.054], [-1.519, 0.006, 4.054], [0.0, 2.826, 4.864], [-3.038, 2.826, 4.864], [-4.557, 1.616, 4.931], [-1.519, 1.616, 4.931], [-4.554, 4.225, 5.039], [-1.521, 4.227, 5.048], [-6.067, 3.048, 6.869], [-3.049, 3.044, 6.876], [-6.067, 5.652, 6.934], [-3.05, 5.655, 6.948], [-1.523, 4.457, 7.037], [-4.558, 4.442, 7.047], [-6.044, 1.448, 7.821], [-3.053, 1.449, 7.846], [-1.499, 1.454, 8.823], [-4.56, 1.458, 8.91], [-1.536, 4.339, 8.964], [-4.571, 4.367, 9.012], [-0.032, 4.308, 10.004], [-3.038, 4.416, 10.042], [-1.524, 1.484, 10.712], [-6.065, 2.673, 10.882], [-4.466, 1.555, 10.889], [-2.958, 2.787, 10.914], [-3.029, 0.231, 10.927], [-0.198, 5.816, 11.128], [-4.626, 1.499, 12.844], [-0.512, 5.225, 12.932], [-4.028, 4.23, 13.21], [-1.199, 2.503, 13.303], [-5.412, 3.033, 13.999], [-4.424, 0.178, 14.283], [-2.378, 3.917, 14.277], [-1.504, 1.016, 14.572], [-0.375, 4.825, 15.432], [-3.515, 2.035, 15.655], [-5.598, 1.088, 16.821], [-1.41, 2.926, 16.892], [-2.577, -0.049, 16.893], [-4.518, 3.973, 16.83], [-0.458, 4.91, 18.13], [-3.538, 2.002, 18.119], [-2.548, 3.992, 19.363], [-4.481, 0.0, 19.374], [-5.6, 2.895, 19.373], [-1.463, 1.088, 19.368], [-3.521, 1.999, 20.591], [-0.483, 4.9, 20.638]]}}, {"contact_face": "(101)", "contact_strains_percent": [-1.5, -1.8], "area_angstrom2": 70.6, "formula": "Ga64Ni21O99Ta42", "electron_barrier_eV": 0.34, "hole_barrier_eV": 3.85, "interface_energy_J_per_m2": 0.86, "rough_electron_barriers_at_the_semiconductors_upper_and_lower_faces_from_the_field_in_its_middle_eV": [0.09, 0.59], "k_mesh": [4, 2, 1], "largest_force_eV_per_angstrom": 0.049, "relaxation_settled": true, "thickest_mixed_layer_angstrom": 0.8, "contact_atoms": 63, "contact_atoms_over_3.6_angstrom_from_the_semiconductors": 35, "structure_from_the_learned_potential": {"lattice_angstrom": [[-6.077, 0.0, 0.0], [-3.038, -11.616, 0.0], [-3.482, -4.755, 38.162]], "species": ["Ta", "Ta", "Ta", "Ni", "Ni", "Ni", "Ta", "Ta", "Ta", "Ta", "Ta", "Ta", "Ta", "Ni", "Ni", "Ni", "Ta", "O", "Ta", "O", "O", "Ga", "O", "Ga", "O", "Ga", "Ga", "Ga", "Ga", "O", "O", "O", "O", "O", "O", "O", "O", "Ga", "Ga", "Ga", "Ga", "Ga", "Ga", "O", "Ga", "Ga", "O", "O", "O", "O", "O", "O", "O", "O", "O", "O", "O", "O", "O", "O", "O", "Ga", "Ga", "Ga", "Ga", "Ga", "Ga", "Ga", "Ga", "O", "O", "O", "O", "O", "O", "O", "O", "Ga", "Ga", "Ga", "Ga", "Ga", "Ga", "Ga", "Ga", "O", "O", "O", "O", "O", "O", "O", "O", "O", "O", "O", "O", "O", "O", "O", "O", "Ga", "Ga", "Ga", "Ga", "Ga", "Ga", "Ga", "Ga", "O", "O", "O", "O", "O", "O", "O", "O", "Ga", "Ga", "Ga", "Ga", "Ga", "Ga", "Ga", "Ga", "O", "O", "O", "O", "O", "O", "O", "O", "O", "O", "O", "O", "O", "O", "Ga", "Ga", "O", "O", "Ga", "Ga", "Ga", "Ga", "Ga", "Ga", "O", "O", "O", "O", "O", "O", "O", "O", "Ga", "Ga", "Ga", "Ga", "O", "Ga", "Ga", "O", "Ga", "O", "Ga", "O", "O", "O", "O", "O", "Ga", "O", "O", "O", "O", "O", "O", "Ga", "Ta", "Ta", "Ta", "Ni", "Ni", "Ta", "Ni", "Ta", "Ta", "Ta", "Ta", "Ta", "Ni", "Ni", "Ni", "Ta", "Ta", "Ta", "Ta", "Ta", "Ta", "Ni", "Ni", "Ni", "Ta", "Ta", "Ta", "Ta", "Ta", "Ta", "Ni", "Ni", "Ni", "Ta", "Ta", "Ta", "Ta", "Ta", "Ta", "Ni", "Ni", "Ni", "Ta", "Ta", "Ta"], "cartesian_positions_angstrom": [[-6.513, -7.895, -14.716], [-0.384, -0.099, -14.608], [-3.394, -3.946, -14.585], [-1.372, -2.505, -14.391], [-4.408, -6.283, -14.337], [-7.435, -10.223, -14.222], [-6.506, -4.905, -14.196], [-3.398, -8.67, -14.068], [-3.28, -0.925, -13.906], [-5.367, -2.454, -13.133], [-2.295, -6.34, -12.902], [-5.258, -10.182, -12.863], [-5.42, -7.179, -12.252], [-4.49, -4.743, -12.246], [-1.322, -1.446, -12.167], [-7.466, -8.9, -12.071], [-8.47, -11.232, -12.025], [-4.21, -1.236, -11.81], [-3.01, -2.932, -11.235], [-7.263, -6.946, -11.258], [-4.227, -10.373, -11.1], [-6.148, -3.223, -10.814], [-1.656, -4.296, -10.786], [-3.173, -8.838, -10.602], [-4.544, -7.57, -10.548], [-6.607, -10.055, -10.11], [-4.431, -5.664, -10.087], [-1.37, -0.465, -9.985], [-7.5, -5.843, -9.763], [-5.939, -11.45, -9.108], [-3.147, -2.839, -9.14], [-8.992, -11.591, -9.084], [-5.924, -5.745, -8.923], [-6.131, -2.962, -8.944], [-3.01, -5.844, -8.917], [-6.233, -8.734, -8.802], [-3.064, -8.734, -8.748], [-1.624, -2.902, -7.925], [-4.6, -2.831, -7.908], [-4.656, -8.679, -7.805], [-7.673, -8.666, -7.635], [-6.056, -0.055, -7.176], [-6.069, -11.649, -7.099], [-1.548, -1.276, -7.137], [-6.04, -5.835, -7.0], [-3.065, -5.863, -6.988], [-4.521, -1.272, -7.01], [-4.573, -7.088, -6.908], [-7.587, -7.017, -6.922], [-1.552, -4.449, -6.935], [-4.534, -4.422, -6.917], [-4.575, -10.275, -6.879], [-7.595, -10.305, -6.851], [-3.054, -11.485, -5.106], [-6.068, -11.472, -5.077], [-6.077, -5.632, -5.057], [-3.045, -5.642, -5.048], [-3.038, -8.846, -4.931], [-6.076, -8.846, -4.931], [-6.076, -3.038, -4.931], [-3.038, -3.038, -4.931], [-7.596, -10.055, -4.864], [-4.557, -10.055, -4.864], [-4.557, -4.247, -4.864], [-1.519, -4.247, -4.864], [-6.076, -1.428, -4.054], [-3.038, -1.428, -4.054], [-6.076, -7.236, -4.054], [-3.038, -7.236, -4.054], [-4.557, -1.385, -3.02], [-1.519, -1.385, -3.02], [-4.557, -7.193, -3.02], [-7.596, -7.193, -3.02], [-7.596, -10.19, -2.931], [-4.557, -10.19, -2.931], [-4.557, -4.382, -2.931], [-1.519, -4.382, -2.931], [-6.076, -10.147, -1.897], [-3.038, -10.147, -1.897], [-3.038, -4.339, -1.897], [-6.076, -4.339, -1.897], [-4.557, -1.52, -1.087], [-1.519, -1.52, -1.087], [-4.557, -7.328, -1.087], [-7.596, -7.328, -1.087], [-3.038, -2.729, -1.02], [-6.076, -2.729, -1.02], [-3.038, -8.537, -1.02], [-6.076, -8.537, -1.02], [-3.038, -0.118, -0.913], [-6.076, -0.118, -0.913], [-3.038, -5.926, -0.913], [-6.076, -5.926, -0.913], [-4.557, -1.303, 0.913], [-1.519, -1.303, 0.913], [-4.557, -7.111, 0.913], [-7.596, -7.111, 0.913], [-7.596, -10.308, 1.02], [-4.557, -10.308, 1.02], [-4.557, -4.5, 1.02], [-1.519, -4.5, 1.02], [-6.076, -11.517, 1.087], [-3.038, -11.517, 1.087], [-3.038, -5.709, 1.087], [-6.076, -5.709, 1.087], [-4.557, -2.89, 1.897], [-1.519, -2.89, 1.897], [-4.557, -8.698, 1.897], [-7.596, -8.698, 1.897], [-3.038, -2.847, 2.931], [-6.076, -2.847, 2.931], [-3.038, -8.655, 2.931], [-6.076, -8.655, 2.931], [-3.038, -0.036, 3.02], [-6.076, -0.036, 3.02], [-3.038, -5.844, 3.02], [-6.076, -5.844, 3.02], [-4.557, -11.61, 4.054], [-7.596, -11.61, 4.054], [-1.519, -5.802, 4.054], [-4.557, -5.802, 4.054], [-3.038, -2.982, 4.864], [-6.076, -2.982, 4.864], [-3.038, -8.79, 4.864], [-6.076, -8.79, 4.864], [-1.519, -4.192, 4.931], [-4.557, -4.192, 4.931], [-7.596, -10.0, 4.931], [-4.557, -10.0, 4.931], [-1.516, -1.563, 5.087], [-4.552, -1.563, 5.09], [-7.593, -7.388, 5.052], [-4.566, -7.384, 5.056], [-3.044, -8.602, 6.887], [-6.076, -2.738, 6.901], [-6.076, -8.578, 6.911], [-3.03, -2.751, 6.916], [-3.047, -5.939, 6.926], [-6.098, -5.988, 7.056], [-7.637, -7.174, 6.986], [-4.545, -7.165, 6.991], [-3.022, -0.151, 7.081], [-6.064, -0.136, 7.085], [-4.548, -1.353, 7.078], [-1.504, -1.353, 7.08], [-6.1, -4.328, 7.829], [-3.031, -4.36, 7.845], [-6.061, -10.142, 7.902], [-3.017, -10.14, 7.947], [-4.575, -4.341, 8.858], [-1.519, -4.295, 8.91], [-7.709, -7.346, 8.91], [-4.5, -7.319, 8.924], [-4.56, -10.092, 9.012], [-7.557, -10.092, 9.017], [-4.541, -1.457, 9.072], [-1.486, -1.444, 9.101], [-6.108, -7.275, 9.695], [-3.059, -7.281, 10.064], [-3.02, -1.392, 10.073], [-6.043, -1.478, 10.15], [-3.014, -5.594, 10.738], [-4.561, -4.462, 10.74], [-1.541, -4.351, 10.851], [-6.04, -3.188, 10.961], [-4.495, -10.214, 10.928], [-6.132, -5.865, 10.96], [-7.546, -10.152, 10.959], [-9.028, -11.417, 11.01], [-6.169, -8.618, 11.006], [-3.106, -2.963, 11.112], [-6.021, -11.46, 11.195], [-3.136, -8.787, 11.197], [-6.328, -7.244, 12.432], [-4.255, -4.619, 12.72], [-1.471, -4.507, 12.915], [-7.416, -9.626, 12.948], [-4.614, -10.088, 12.95], [-2.124, -7.06, 12.969], [-0.99, -1.51, 13.011], [-3.875, -2.629, 13.006], [-3.119, -8.711, 13.524], [-2.42, -0.379, 13.693], [-5.808, -4.567, 13.913], [-1.84, -3.019, 14.141], [-7.941, -10.942, 14.227], [-2.785, -5.529, 14.232], [-4.992, -7.027, 14.258], [-5.942, -9.317, 14.545], [-5.818, -1.549, 14.569], [-3.818, -3.078, 15.863], [-6.968, -6.839, 15.863], [-3.904, -10.768, 15.906], [-7.911, -9.245, 16.022], [-1.804, -1.542, 16.053], [-4.8, -5.421, 16.062], [-3.852, -7.796, 16.37], [-3.86, -0.05, 16.416], [-6.901, -3.905, 16.491], [-2.772, -5.432, 17.68], [-5.828, -9.301, 17.661], [-5.798, -1.564, 17.712], [-4.84, -3.951, 18.045], [-7.906, -7.807, 18.017], [-1.825, -0.085, 18.035], [-5.792, -6.302, 18.368], [-2.769, -10.179, 18.367], [-2.757, -2.441, 18.395], [-6.905, -3.958, 19.638], [-3.882, -7.821, 19.595], [-3.886, -0.083, 19.603], [-4.83, -2.459, 19.975], [-1.787, -6.316, 19.952], [-4.85, -10.203, 19.937], [-3.862, -4.825, 20.331], [-6.918, -8.7, 20.273], [-0.852, -0.973, 20.31], [-2.765, -2.489, 21.574], [-5.802, -6.337, 21.538], [-2.768, -10.226, 21.483], [-4.858, -0.957, 21.892], [-1.793, -4.845, 21.94], [-4.874, -8.705, 21.842], [-5.804, -3.354, 22.244], [-2.741, -7.219, 22.171], [-5.84, -11.072, 22.208]]}, "structure_relaxed_in_r2scan": {"lattice_angstrom": [[-6.077, 0.0, 0.0], [-3.038, -11.616, 0.0], [-3.538, -4.776, 38.208]], "species": ["Ta", "Ta", "Ta", "Ni", "Ni", "Ni", "Ta", "Ta", "Ta", "Ta", "Ta", "Ta", "Ta", "Ni", "Ni", "Ni", "Ta", "O", "Ta", "O", "O", "Ga", "O", "Ga", "O", "Ga", "Ga", "Ga", "Ga", "O", "O", "O", "O", "O", "O", "O", "O", "Ga", "Ga", "Ga", "Ga", "Ga", "Ga", "O", "Ga", "Ga", "O", "O", "O", "O", "O", "O", "O", "O", "O", "O", "O", "O", "O", "O", "O", "Ga", "Ga", "Ga", "Ga", "Ga", "Ga", "Ga", "Ga", "O", "O", "O", "O", "O", "O", "O", "O", "Ga", "Ga", "Ga", "Ga", "Ga", "Ga", "Ga", "Ga", "O", "O", "O", "O", "O", "O", "O", "O", "O", "O", "O", "O", "O", "O", "O", "O", "Ga", "Ga", "Ga", "Ga", "Ga", "Ga", "Ga", "Ga", "O", "O", "O", "O", "O", "O", "O", "O", "Ga", "Ga", "Ga", "Ga", "Ga", "Ga", "Ga", "Ga", "O", "O", "O", "O", "O", "O", "O", "O", "O", "O", "O", "O", "O", "O", "Ga", "Ga", "O", "O", "Ga", "Ga", "Ga", "Ga", "Ga", "Ga", "O", "O", "O", "O", "O", "O", "O", "O", "Ga", "Ga", "Ga", "Ga", "O", "Ga", "Ga", "O", "Ga", "O", "Ga", "O", "O", "O", "O", "O", "Ga", "O", "O", "O", "O", "O", "O", "Ga", "Ta", "Ta", "Ta", "Ni", "Ni", "Ta", "Ni", "Ta", "Ta", "Ta", "Ta", "Ta", "Ni", "Ni", "Ni", "Ta", "Ta", "Ta", "Ta", "Ta", "Ta", "Ni", "Ni", "Ni", "Ta", "Ta", "Ta", "Ta", "Ta", "Ta", "Ni", "Ni", "Ni", "Ta", "Ta", "Ta", "Ta", "Ta", "Ta", "Ni", "Ni", "Ni", "Ta", "Ta", "Ta"], "cartesian_positions_angstrom": [[-6.503, -7.97, -14.694], [-0.357, -0.198, -14.633], [-3.331, -4.019, -14.588], [-1.318, -2.563, -14.44], [-4.39, -6.393, -14.366], [-7.404, -10.332, -14.321], [-6.445, -4.98, -14.217], [-3.372, -8.761, -14.071], [-3.26, -1.0, -13.972], [-5.326, -2.543, -13.132], [-2.286, -6.381, -12.92], [-5.208, -10.26, -12.888], [-5.463, -7.161, -12.212], [-4.375, -4.864, -12.3], [-1.321, -1.458, -12.236], [-7.418, -9.052, -12.19], [-8.465, -11.279, -12.098], [-4.119, -1.208, -11.926], [-3.094, -2.91, -11.169], [-7.245, -6.801, -11.24], [-4.162, -10.43, -11.112], [-6.103, -3.028, -10.729], [-1.594, -4.121, -10.709], [-3.121, -8.798, -10.73], [-4.551, -7.604, -10.528], [-6.558, -10.023, -10.169], [-4.372, -5.677, -10.091], [-1.393, -0.483, -10.008], [-7.453, -5.695, -9.776], [-5.956, -11.436, -9.098], [-3.188, -2.842, -9.048], [-9.047, -11.664, -9.024], [-5.883, -5.716, -8.902], [-6.162, -2.948, -8.83], [-2.952, -5.838, -8.897], [-6.204, -8.747, -8.799], [-3.034, -8.768, -8.807], [-1.664, -2.884, -7.87], [-4.629, -2.826, -7.836], [-4.612, -8.686, -7.857], [-7.665, -8.667, -7.685], [-6.088, -0.063, -7.157], [-6.093, -11.632, -7.114], [-1.593, -1.276, -7.03], [-6.021, -5.861, -7.003], [-3.038, -5.875, -6.986], [-4.541, -1.26, -6.94], [-4.542, -7.102, -6.918], [-7.567, -7.042, -6.892], [-1.555, -4.452, -6.882], [-4.532, -4.436, -6.862], [-4.579, -10.264, -6.864], [-7.606, -10.292, -6.835], [-3.06, -11.47, -5.061], [-6.076, -11.454, -5.034], [-6.072, -5.635, -5.034], [-3.041, -5.642, -5.019], [-3.038, -8.846, -4.931], [-6.076, -8.846, -4.931], [-6.076, -3.038, -4.931], [-3.038, -3.038, -4.931], [-7.596, -10.055, -4.864], [-4.557, -10.055, -4.864], [-4.557, -4.247, -4.864], [-1.519, -4.247, -4.864], [-6.076, -1.428, -4.054], [-3.038, -1.428, -4.054], [-6.076, -7.236, -4.054], [-3.038, -7.236, -4.054], [-4.557, -1.385, -3.02], [-1.519, -1.385, -3.02], [-4.557, -7.193, -3.02], [-7.596, -7.193, -3.02], [-7.596, -10.19, -2.931], [-4.557, -10.19, -2.931], [-4.557, -4.382, -2.931], [-1.519, -4.382, -2.931], [-6.076, -10.147, -1.897], [-3.038, -10.147, -1.897], [-3.038, -4.339, -1.897], [-6.076, -4.339, -1.897], [-4.557, -1.52, -1.087], [-1.519, -1.52, -1.087], [-4.557, -7.328, -1.087], [-7.596, -7.328, -1.087], [-3.038, -2.729, -1.02], [-6.076, -2.729, -1.02], [-3.038, -8.537, -1.02], [-6.076, -8.537, -1.02], [-3.038, -0.118, -0.913], [-6.076, -0.118, -0.913], [-3.038, -5.926, -0.913], [-6.076, -5.926, -0.913], [-4.557, -1.303, 0.913], [-1.519, -1.303, 0.913], [-4.557, -7.111, 0.913], [-7.596, -7.111, 0.913], [-7.596, -10.308, 1.02], [-4.557, -10.308, 1.02], [-4.557, -4.5, 1.02], [-1.519, -4.5, 1.02], [-6.076, -11.517, 1.087], [-3.038, -11.517, 1.087], [-3.038, -5.709, 1.087], [-6.076, -5.709, 1.087], [-4.557, -2.89, 1.897], [-1.519, -2.89, 1.897], [-4.557, -8.698, 1.897], [-7.596, -8.698, 1.897], [-3.038, -2.847, 2.931], [-6.076, -2.847, 2.931], [-3.038, -8.655, 2.931], [-6.076, -8.655, 2.931], [-3.038, -0.036, 3.02], [-6.076, -0.036, 3.02], [-3.038, -5.844, 3.02], [-6.076, -5.844, 3.02], [-4.557, -11.61, 4.054], [-7.596, -11.61, 4.054], [-1.519, -5.802, 4.054], [-4.557, -5.802, 4.054], [-3.038, -2.982, 4.864], [-6.076, -2.982, 4.864], [-3.038, -8.79, 4.864], [-6.076, -8.79, 4.864], [-1.519, -4.192, 4.931], [-4.557, -4.192, 4.931], [-7.596, -10.0, 4.931], [-4.557, -10.0, 4.931], [-1.517, -1.571, 5.057], [-4.553, -1.571, 5.058], [-7.594, -7.395, 5.021], [-4.564, -7.392, 5.025], [-3.043, -8.595, 6.854], [-6.076, -2.74, 6.874], [-6.075, -8.575, 6.869], [-3.033, -2.757, 6.888], [-3.044, -5.936, 6.883], [-6.091, -5.97, 6.978], [-7.627, -7.165, 6.976], [-4.544, -7.159, 6.985], [-3.025, -0.143, 7.027], [-6.067, -0.134, 7.031], [-4.548, -1.352, 7.077], [-1.507, -1.352, 7.083], [-6.097, -4.334, 7.825], [-3.032, -4.369, 7.844], [-6.069, -10.143, 7.888], [-3.02, -10.145, 7.928], [-4.575, -4.356, 8.837], [-1.517, -4.307, 8.877], [-7.685, -7.326, 8.874], [-4.505, -7.307, 8.896], [-4.562, -10.086, 8.962], [-7.565, -10.088, 8.969], [-4.542, -1.462, 9.032], [-1.491, -1.445, 9.058], [-6.1, -7.269, 9.715], [-3.046, -7.282, 10.032], [-3.024, -1.4, 10.06], [-6.045, -1.479, 10.126], [-3.005, -5.599, 10.696], [-4.544, -4.447, 10.753], [-1.54, -4.348, 10.858], [-6.043, -3.188, 10.894], [-4.501, -10.201, 10.902], [-6.133, -5.858, 10.948], [-7.553, -10.14, 10.951], [-9.036, -11.413, 10.935], [-6.169, -8.633, 10.972], [-3.091, -2.983, 11.052], [-6.03, -11.438, 11.103], [-3.11, -8.798, 11.124], [-6.347, -7.246, 12.48], [-4.26, -4.639, 12.697], [-1.459, -4.479, 12.883], [-7.426, -9.648, 12.92], [-4.599, -10.095, 12.882], [-2.15, -7.065, 13.011], [-0.964, -1.508, 13.023], [-3.865, -2.609, 13.058], [-3.115, -8.747, 13.546], [-2.342, -0.331, 13.716], [-5.79, -4.541, 13.906], [-1.811, -2.982, 14.106], [-7.909, -10.906, 14.254], [-2.731, -5.45, 14.266], [-4.913, -6.976, 14.231], [-5.9, -9.28, 14.527], [-5.774, -1.504, 14.592], [-3.835, -3.084, 15.876], [-6.956, -6.841, 15.809], [-3.904, -10.782, 15.907], [-7.939, -9.227, 16.003], [-1.818, -1.54, 16.061], [-4.816, -5.4, 16.053], [-3.882, -7.806, 16.366], [-3.864, -0.045, 16.425], [-6.915, -3.902, 16.457], [-2.767, -5.43, 17.655], [-5.856, -9.296, 17.635], [-5.798, -1.582, 17.695], [-4.859, -3.981, 18.059], [-7.917, -7.821, 18.004], [-1.824, -0.11, 18.056], [-5.811, -6.323, 18.366], [-2.766, -10.204, 18.38], [-2.756, -2.48, 18.405], [-6.931, -3.998, 19.652], [-3.897, -7.862, 19.592], [-3.899, -0.129, 19.631], [-4.851, -2.514, 19.992], [-1.808, -6.37, 19.941], [-4.851, -10.255, 19.937], [-3.881, -4.903, 20.317], [-6.922, -8.772, 20.284], [-0.868, -1.041, 20.321], [-2.789, -2.56, 21.566], [-5.817, -6.412, 21.522], [-2.775, -10.305, 21.489], [-4.877, -1.035, 21.912], [-1.817, -4.934, 21.942], [-4.877, -8.783, 21.85], [-5.811, -3.435, 22.297], [-2.71, -7.324, 22.19], [-5.83, -11.163, 22.249]]}}], "notes_on_the_results": {"notes": ["in cells 1 and 2 one or more of the contact's atoms have at least four O neighbours, as in their oxide, which the mixed layer's thickness can miss; the barrier is that of this reacted interface", "in cell 2 the two interfaces together hold much more O than the semiconductor's formula gives, as the search could add and remove atoms; a real contact with less O to draw on could have another barrier", "at electron barriers under 0.31 eV the Fermi level is inside r²SCAN's own conduction band, whose electrons may hold the barrier up", "a negative interface energy may mean that the two crystals gain by reacting, or may come from where a free chemical potential was put in its range. The barrier is that of the arrangements found, and another search could give a different one", "the search could add or remove atoms at the chemical potentials given, as if from a reservoir, and the interface energy includes what that gained; had the two crystals been their only source, with pure elements left over, the same cells would give 1.14 J/m², or less if those elements reacted in turn", "the valence edge is the highest level on the k-mesh, without spin–orbit coupling, so the gap and the hole barrier may be a little over this method's converged values"]}, "run_times": ["structure search with the learned potential PET-MAD, 4 runs (116 to 252 atoms): 683 to 1,239 s each on 16 vCPUs (AMD EPYC).", "r²SCAN relaxation, 3 runs (116 to 252 atoms): 155 to 1,043 s each on 16 vCPUs (AMD EPYC).", "r²SCAN single point (252 atoms): 356 s on 60 vCPUs (AMD EPYC).", "r²SCAN single point, 2 runs (116 to 226 atoms): 135 to 196 s each on 16 vCPUs (AMD EPYC)."]}